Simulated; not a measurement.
{"formula": "In4As3P", "space_group": "P-43m", "property": "surface energy and band edges", "of": {"face": "(1 1 0)", "terminations": ["In2AsP, with In2As2 at 2.13 Å beneath it as cut", "In2As2, with In2AsP at 2.13 Å beneath it as cut"]}, "method": {"name": "r²SCAN+rVV10 on a slab, with HSE06 for the band edges that are marked so", "program": "dft", "known_error": "In our tests on ten faces, ionisation energies were on average 0.4 eV off in HSE06 and 0.8 in r²SCAN, and up to 1.1 and 1.7 too low (MgO), and seven faces' affinities 0.3 and 0.4 eV off on average, and up to 0.9 and 1.2; the surface energy is untested."}, "notes": ["The cut breaks 5.8 In–As (2.63 Å) and 1.9 In–P (2.57 Å) bonds per nm², for the two new faces together.", "The slab's two sides differ, so its energy and stress are their means, and any pair of numbers is in the order of the terminations.", "The slab is bare and stoichiometric. A learned potential (PET-OMat) chose its cut and starting positions, from which r²SCAN+rVV10 relaxed it, with its middle held. A reconstruction may have been missed."], "caution": "The crystal's structure or ground state is in some doubt; see the notes after the results.", "values": {"mean_surface_energy_J_per_m2": 0.72, "ionisation_energy_eV": [5.16, 5.16], "electron_affinity_eV": [4.81, 4.81], "ionisation_energy_hse06_eV": [5.3, 5.3], "electron_affinity_hse06_eV": [4.64, 4.64], "mean_tensile_surface_stress_averaged_over_directions_N_per_m": 0.5, "outer_atoms_move_out_from_slab_middle_A": [{"In": -0.44, "As": 0.29, "P": 0.17}, {"In": -0.49, "As": 0.29}]}, "structure": {"cell": {"a": 6.032}, "sites": [["In", "4e", 0.246, 0.246, 0.246], ["As", "3c", 0, 0.5, 0.5], ["P", "1a", 0, 0, 0]], "relaxed_in": "r²SCAN+rVV10", "starting_structure": "an ordered model of a disordered alloy, made by putting other elements into a structure from the Materials Project or the Crystallography Open Database and relaxing it with the learned potential PET-OMat", "slab": {"atoms": 40, "thickness_A": 21.3, "surface_cell": {"a": 6.03, "b": 8.53, "gamma": 90.0}}}, "ground_state": {"method": "r²SCAN+rVV10", "program": "dft", "energy_above_hull_meV_per_atom": 3, "magnetic_order": "none"}, "notes_on_the_results": {"notes": ["The remaining notes are on the crystal's structure and ground state.", "In r²SCAN+rVV10, a gap as narrow as this crystal's is often half the real one, or less."]}, "run_times": {"this_property": ["The learned potential PET-OMat, first guess at the structure, which DFT may not use (8 atoms): 9 s on 4 vCPUs (Intel Xeon).", "The learned potential PET-OMat, screening and relaxations of candidate slabs, 4 runs (at most 128 atoms): from 51 s (1 face) to 3.1 min (9 faces) on 16 vCPUs (AMD EPYC), summing to 5.9 min.", "r²SCAN+rVV10 single point, 14 runs (cell with vacuum): from 22 s (40 atoms, 16 k-points) to 5.0 min (64 atoms, 42 k-points) on 16 vCPUs (AMD EPYC), summing to 19 min.", "r²SCAN+rVV10 single point, 7 runs: from 11 s (8 atoms, 160 k-points) to 3.2 min (8 atoms, 1,134 k-points) on 4 vCPUs (AMD EPYC), summing to 6.5 min.", "r²SCAN+rVV10 relaxation in a fixed cell, 4 runs (cell with vacuum): from 32 s (24 atoms, 12 k-points, 4 steps) to 2.7 min (48 atoms, 8 k-points, 14 steps) on 16 vCPUs (AMD EPYC), summing to 5.7 min.", "r²SCAN+rVV10 single point with band energies, 2 runs (cell with vacuum): 63 s (40 atoms, 20 k-points, bands at 16 k-points) and 2.2 min (64 atoms, 15 k-points, bands at 14 k-points) on 16 vCPUs (AMD EPYC).", "r²SCAN+rVV10 single point with band energies (8 atoms, 5×5×5 k-mesh, bands at 1 k-point): 7 s on 4 vCPUs (AMD EPYC).", "HSE06 single point with band energies (8 atoms, 5×5×5 k-mesh, bands at 2 k-points): 32 s on 16 vCPUs (AMD EPYC).", "HSE06 single point, 2 runs (6 k-points, cell with vacuum): 5.1 min (24 atoms) and 41 min (48 atoms) on 16 vCPUs (AMD EPYC).", "Together these used 22 vCPU-hours.", "These runs were for 6 cuts of its faces together."]}}